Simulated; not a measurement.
{"formula": "Y2CoIr3P4", "space_group": "P-4m2", "property": "electric field gradients and quadrupole couplings", "method": {"name": "r²SCAN", "program": "dft", "known_error": "These runs use the DFT code's usual PAW data, as the ground state did."}, "notes": ["The gradients are for atoms at rest. Vzz is the tensor's principal value of largest size. A coupling is the size of eQVzz/h, for the isotope's tabulated quadrupole moment Q (Stone, IAEA, INDC(NDS)-0833, 2021). A site's number counts its element's sites in the structure's order.", "Spin–orbit coupling is left out, which can move the gradients at and beside Ir. In our tests it moved some heavy elements' by next to nothing, and Bi's in Bi₂Se₃ by over half.", "The gradients are those of the magnetic state, whose order, uneven filling of the orbitals or slight distortion can give a site a gradient or an asymmetry that the structure's symmetry forbids. Where it makes a site's atoms differ, the largest is given. An NQR line leaves out the hyperfine field of that order, which would split it.", "The remaining notes are on the crystal's structure and ground state.", "r²SCAN puts the magnetic metals Cr, Fe and Co too low in energy beside many of their compounds, so one that has been made can seem unstable, most of all where that element is among its competing phases.", "r²SCAN can give a metal moments that are too large, or that the real one lacks, and can choose the wrong order."], "caution": "Some of these results are doubtful; see the notes after them.", "structure": {"cell": {"a": 4.119, "c": 9.311}, "sites": [["Y", "2g", 0, 0.5, 0.2554], ["Co", "1a", 0, 0, 0], ["Ir", "1b", 0.5, 0.5, 0], ["Ir", "2g", 0, 0.5, 0.6156], ["P", "1c", 0.5, 0.5, 0.5], ["P", "1d", 0, 0, 0.5], ["P", "2g", 0, 0.5, 0.87]], "relaxed_in": "r²SCAN", "starting_structure": "a calculated one from the Alexandria database"}, "values": {"sites": {"Y": {"Vzz_1e21_V_per_m2": 0.78, "asymmetry": 0.48}, "Co": {"Vzz_1e21_V_per_m2": -4.75, "asymmetry": 0.0, "isotope": "59Co", "quadrupole_coupling_size_MHz": 48.2, "highest_NQR_line_MHz": 10.3}, "Ir1": {"Vzz_1e21_V_per_m2": -9.62, "asymmetry": 0.0, "Vzz_axis": "along c", "isotope": "191Ir", "quadrupole_coupling_size_MHz": 190, "highest_NQR_line_MHz": 94.9}, "Ir2": {"Vzz_1e21_V_per_m2": -4.15, "asymmetry": 0.15, "Vzz_axis": "along c (towards a neighbouring P)", "isotope": "191Ir", "quadrupole_coupling_size_MHz": 81.9, "highest_NQR_line_MHz": 41.1}, "P1": {"Vzz_1e21_V_per_m2": -2.01, "asymmetry": 0.0}, "P2": {"Vzz_1e21_V_per_m2": -1.97, "asymmetry": 0.0}, "P3": {"Vzz_1e21_V_per_m2": -0.67, "asymmetry": 0.76}}}, "ground_state": {"method": "r²SCAN", "program": "dft", "energy_above_hull_meV_per_atom": 75, "magnetic_order": "antiferromagnetic"}, "notes_on_the_results": {"notes": ["At Ir2, a coarser mesh of k-points changes the gradient by 11%.", "By Löwdin's projections in the DFT code, Ir1's d orbitals hold 8.13 electrons, and dxy + dx²−y² − (dxz + dyz)/2 − dz² is −0.18, with z along the axis of Vzz; Ir2's d orbitals hold 8.06 electrons, and dxy + dx²−y² − (dxz + dyz)/2 − dz² is −0.13, with z along the axis of Vzz. These counts move charge from anions to cations, so they compare only between sites with like neighbours, and to about 0.03 electron. A positive imbalance makes Vzz more positive, but uneven p orbitals, which aren't counted, often outweigh it.", "The gradient at Ir1 and Ir2 is less sure than the known error says.", "At Y, Co, P1, P2 and P3, a coarser mesh of k-points may change the gradient by up to a quarter, or by 0.04 × 10²¹ V/m² where it is small."]}, "run_times": {"this_property": ["r²SCAN single point with electric field gradients (20 atoms, 800 k-points, spin-polarised): 2.3 min on 16 vCPUs (Intel Xeon).", "r²SCAN single point with electric field gradients on a coarser k-mesh as a check (20 atoms, 288 k-points, spin-polarised): 4.6 min on 4 vCPUs (Intel Xeon).", "r²SCAN single point (20 atoms, 288 k-points, spin-polarised): 72 s on 16 vCPUs (AMD EPYC).", "Together these used 74 vCPU-minutes."]}}